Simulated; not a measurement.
{"formula": "Cd2SeS", "space_group": "I-42d", "property": "relaxed structure and formation energy", "method": {"name": "r²SCAN+rVV10", "program": "dft", "known_error": "On compounds with a large volume per atom in our tests, it missed measured formation enthalpies by 0.06 eV per atom and volumes by 1.7% on average. Its competing phases and elements may have used any of our builds. Put on one zero, their energies agreed within 0.13 meV per atom in nine of ten, but about one magnetic run in fifty ended in another state."}, "notes": ["A learned potential took the relaxation's first steps, and DFT finished it. No distortion of lower symmetry was looked for, except any that an order of spins or orbitals brings, so the crystal may be unstable against one.", "The hull is built from a list of measured and predicted phases of these elements, in the same method. Most of those were relaxed by a learned potential and then loosely by DFT, which in a few left the potential's cell as it was.", "The formation energy is relative to hcp Cd, trigonal Se and orthorhombic S₈.", "The gap in r²SCAN+rVV10 is typically 20 to 30% too narrow, by our tests."], "structure": {"cell": {"a": 5.976, "c": 11.94}, "sites": [["Cd", "8d", 0.2646, 0.25, 0.125], ["Se", "4a", 0, 0, 0], ["S", "4b", 0, 0, 0.5]], "relaxed_in": "r²SCAN+rVV10", "before_relaxation": {"source": "a calculated one from the Alexandria database", "space_group": "I-42d", "cell": {"a": 6.065, "c": 12.094}, "sites": [["Cd", "8d", 0.2646, 0.25, 0.125], ["Se", "4a", 0, 0, 0], ["S", "4b", 0, 0, 0.5]]}}, "values": {"formation_energy_eV_per_atom": -0.752, "energy_above_hull_meV_per_atom": 4, "cohesive_energy_eV_per_atom": 2.86, "band_gap_eV": 1.24, "gap_is_direct": true, "least_direct_gap_eV": 1.24, "density_g_per_cm3": 5.23, "volume_Å3_per_atom": 26.65, "magnetic_order": "none", "dimensions_of_bonding": 3, "is_polar": false, "nearest_neighbours_Å": {"Cd–S": 2.54, "Cd–Se": 2.64}, "neighbours": {"Cd": "2 S at 2.54 Å and 2 Se at 2.64 Å [CdS₂Se₂ tetrahedron, angles 106 to 113°]", "Se": "4 Cd at 2.64 Å", "S": "4 Cd at 2.54 Å"}, "lowest_mixture_of_other_formulas": [{"formula": "CdS", "space_group": "P6_3mc", "share_of_atoms": 0.5, "formation_energy_eV_per_atom": -0.786, "structure_is_from": "the Materials Project"}, {"formula": "CdSe", "space_group": "P6_3mc", "share_of_atoms": 0.5, "formation_energy_eV_per_atom": -0.726, "structure_is_from": "the Materials Project"}], "energy_above_that_mixture_meV_per_atom": 4}, "notes_on_the_results": {"notes": ["Through its 2 Se and 2 S, Cd shares corners with 12 Cd (Cd–S/Se–Cd 108 to 111°).", "Another structure of this formula, one from the Materials Project in space group P3m1, lies 4 meV per atom above the crystal, which counts as a tie, and has nearly the same volume.", "No moments survive from a start with parallel spins.", "The band gap is direct, at Γ."]}, "run_times": {"relaxation_and_ground_state": ["The learned potential PET-MAD, first guess at the structure, which DFT may not use (8 atoms): 11 s on 4 vCPUs (AMD EPYC).", "r²SCAN+rVV10 single point, 2 runs (8 atoms): 16 s (75 k-points, spin-polarised) and 22 s (200 k-points) on 4 vCPUs (AMD EPYC).", "r²SCAN+rVV10 relaxation (8 atoms, 75 k-points, 5 steps): 16 s on 4 vCPUs (AMD EPYC).", "r²SCAN+rVV10 single point with band energies, 2 runs (8 atoms, 75 k-points): 12 s (bands at 3 k-points) and 28 s (bands at 49 k-points) on 4 vCPUs (AMD EPYC).", "Together these used 7.0 vCPU-minutes."]}}